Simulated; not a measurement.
{"formula": "Ca2RhPt3Sb4", "space_group": "P-4m2", "property": "electric field gradients and quadrupole couplings", "method": {"name": "r²SCAN", "program": "dft", "known_error": "In our tests on 74 crystals, 83 quadrupole couplings of various elements lay typically 10% from the measured ones, and within 25% four times in five, though small ones can be far off."}, "notes": ["Spin–orbit coupling is left out, which can move the gradients at and beside Pt and Sb. In our tests it moved some heavy elements' by next to nothing, and Bi's in Bi₂Se₃ by over half."], "caution": "Some of these results are doubtful; see the notes after them.", "structure": {"cell": {"a": 4.57, "c": 10.719}, "sites": [["Ca", "2g", 0, 0.5, 0.2351], ["Rh", "1a", 0, 0, 0], ["Pt", "1b", 0.5, 0.5, 0], ["Pt", "2g", 0, 0.5, 0.6328], ["Sb", "1c", 0.5, 0.5, 0.5], ["Sb", "1d", 0, 0, 0.5], ["Sb", "2g", 0, 0.5, 0.8741]], "relaxed_in": "r²SCAN", "starting_structure": "a calculated one from the Alexandria database"}, "values": {"sites": null}, "ground_state": {"method": "r²SCAN", "program": "dft", "energy_above_hull_meV_per_atom": 105, "magnetic_order": "none"}, "notes_on_the_results": {"notes": ["The gradients are for atoms at rest. Vzz is the tensor's principal value of largest size, in 10²¹ V/m², and η its asymmetry. A site's number counts its element's sites in the structure's order. None is given as a value, since a gradient at Pt didn't settle.", "The gradient at Pt1 didn't settle, since its Vzz of about +0.99 changes by 0.29 on a coarser mesh of k-points.", "At Pt2, Vzz = −6.08 along c (towards a neighbouring Sb) and η = 0.01.", "By Löwdin's projections, Pt2's d orbitals hold 9.12 electrons, and dxy + dx²−y² − (dxz + dyz)/2 − dz² is −0.02, with z along the axis of Vzz. These counts move charge from anions to cations, so they compare only between sites with like neighbours, and to about 0.03 electron. A positive imbalance makes Vzz more positive, but uneven p orbitals, which aren't counted, often outweigh it.", "Vzz at other sites: Ca +0.43, Rh +0.31, Sb1 −14.6, Sb2 −14.1, Sb3 +4.30.", "At another element's site that isn't called unsure, a coarser mesh of k-points may change the gradient by up to a quarter, or by 0.04 × 10²¹ V/m² where it is small."]}, "run_times": {"this_property": ["r²SCAN single point with electric field gradients (10 atoms, 1,690 k-points, 800 eV cutoff): 2.2 min on 16 vCPUs (Intel Xeon).", "r²SCAN single point with electric field gradients (10 atoms, 784 k-points, 800 eV cutoff): 5.0 min on 4 vCPUs (Intel Xeon).", "r²SCAN single point (10 atoms, 384 k-points): 89 s on 4 vCPUs (Intel Xeon).", "Together these used 62 vCPU-minutes."]}}